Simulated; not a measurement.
{"formula": "Rb2InGaBr6", "space_group": "Fm-3m", "property": "relaxed structure and formation energy", "method": {"name": "r²SCAN+rVV10", "program": "dft"}, "notes": ["A learned potential took the relaxation's first steps, and DFT finished it. No distortion of lower symmetry was looked for, except any that an order of spins or orbitals brings, so the crystal may be unstable against one.", "The hull is built from a list of measured and predicted phases of these elements, in the same method. Most of those were relaxed by a learned potential and then loosely by DFT, which in a few left the potential's cell as it was.", "The formation energy is relative to bcc Rb, fcc In, α-Ga and solid Br₂.", "Our list of phases has no other structure of this formula, so none was compared.", "The relaxed crystal is itself among the listed phases, one from the Materials Project."], "caution": "Some of these results are doubtful; see the notes after them.", "structure": {"cell": {"a": 11.078}, "sites": [["Rb", "8c", 0.25, 0.25, 0.25], ["In", "4a", 0, 0, 0], ["Ga", "4b", 0.5, 0.5, 0.5], ["Br", "24e", 0.2422, 0, 0]], "relaxed_in": "r²SCAN+rVV10", "before_relaxation": {"source": "a calculated one from the Open Quantum Materials Database", "space_group": "Fm-3m", "cell": {"a": 11.318}, "sites": [["Rb", "8c", 0.25, 0.25, 0.25], ["In", "4a", 0, 0, 0], ["Ga", "4b", 0.5, 0.5, 0.5], ["Br", "24e", 0.2411, 0, 0]]}}, "values": {"formation_energy_eV_per_atom": -1.316, "energy_above_hull_meV_per_atom": 76, "cohesive_energy_eV_per_atom": 2.94, "band_gap_eV": 0.88, "gap_is_direct": false, "least_direct_gap_eV": 1.64, "density_g_per_cm3": 4.08, "volume_Å3_per_atom": 33.99, "magnetic_order": "none", "dimensions_of_bonding": 3, "is_polar": false, "nearest_neighbours_Å": {"In–Br": 2.68, "Ga–Br": 2.86, "Rb–Br": 3.92}, "neighbours": {"Rb": "12 Br at 3.92 Å [RbBr₁₂ cuboctahedron]", "In": "6 Br at 2.68 Å [InBr₆ octahedron]", "Ga": "6 Br at 2.86 Å [GaBr₆ octahedron]", "Br": "1 In at 2.68 Å, 1 Ga at 2.86 Å (In–Br–Ga 180°) and 4 Rb at 3.92 Å"}, "lowest_mixture_of_other_formulas": [{"formula": "RbGaBr3", "space_group": "P2_1/c", "share_of_atoms": 0.5, "formation_energy_eV_per_atom": -1.383, "structure_is_from": "Alexandria"}, {"formula": "RbInBr3", "space_group": "P-3", "share_of_atoms": 0.5, "formation_energy_eV_per_atom": -1.4, "structure_is_by_analogy": true}], "energy_above_that_mixture_meV_per_atom": 76}, "notes_on_the_results": {"notes": ["Through its 6 Br, In shares corners with 6 Ga. Through its 6 Br, Ga shares corners with 6 In. That count leaves out Rb.", "No moments survive from a start with parallel spins.", "The band gap is indirect, from W to L. The least direct gap lies at a point near k = (0.71, 0.54, 0.25). Here k is in the reciprocal axes of the conventional cell.", "At its size, the gap in r²SCAN+rVV10 is typically 20 to 40% too narrow, by our tests, and can be under half the real one."], "on_the_method": {"known_error": "On compounds with a large volume per atom in our tests, it missed measured formation enthalpies by 0.06 eV per atom and volumes by 1.7% on average. Its competing phases and elements may have used any of our builds. Put on one zero, their energies agreed within 0.13 meV per atom in nine of ten, but about one magnetic run in fifty ended in another state."}}, "run_times": {"relaxation_and_ground_state": ["The learned potential PET-MAD, first guess at the structure, which DFT may not use (10 atoms): 14 s on 4 vCPUs (AMD EPYC).", "r²SCAN+rVV10 single point (10 atoms, 3×3×3 k-mesh, spin-polarised): 12 s on 4 vCPUs (Intel Xeon).", "r²SCAN+rVV10 relaxation (10 atoms, 3×3×3 k-mesh, 5 steps): 11 s on 4 vCPUs (Intel Xeon).", "r²SCAN+rVV10 relaxation (10 atoms, 5×5×5 k-mesh, 2 steps): 7 s on 16 vCPUs (Intel Xeon).", "r²SCAN+rVV10 single point with band energies, 3 runs (10 atoms, 3×3×3 k-mesh): from 9 s (bands at 23 k-points) to 13 s (bands at 22 k-points) on 4 vCPUs (Intel Xeon), summing to 34 s.", "Together these used 6.6 vCPU-minutes."]}}